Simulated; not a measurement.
{"formula": "YAl3(BO3)4", "space_group": "R32", "property": "formation and cohesive energy", "units": {"formation energy": "eV per atom", "cohesive energy": "eV per atom"}, "notes": ["These energies are for 0 K, without zero-point motion, and without spin–orbit coupling unless their method names it.", "The starting structure is a calculated one from the Materials Project, with 20 atoms in the primitive cell.", "A method without structure_from relaxed the crystal itself. Its time sums all of its runs on this crystal, with any search of magnetic orders. A method with structure_from starts from that ground state, whose runs its time leaves out, and so does one with relaxed_again_from, which then relaxes the crystal by its own method. Runs on elements and free atoms, which many crystals share, are mostly left out too. Machines differ, so like runs' times can differ severalfold. K-points are counted before symmetry."], "calculated": {"the local density approximation": [{"method": "LDA", "program": "our DFT code", "notes": ["Its PAW files were made for PBE, and in tests two programs' LDA formation energies typically differed by 0.01 eV per atom, and by 0.02 in oxides."], "values": {"formation energy": -3.191}, "vCPU_hours": 0.074, "longest_run": "Our DFT code, LDA relaxation (20 atoms, 4×4×4 k-mesh, 6 steps): 17 s on 4 vCPUs (AMD EPYC)"}], "GGAs": [{"method": "BLYP", "program": "our DFT code", "values": {"formation energy": -2.973}, "vCPU_hours": 0.11, "longest_run": "Our DFT code, BLYP relaxation (20 atoms, 4×4×4 k-mesh, 9 steps): 46 s on 4 vCPUs (Intel Xeon)"}, {"method": "PBE", "program": "our DFT code", "values": {"formation energy": -2.812}, "vCPU_hours": 0.097, "longest_run": "Our DFT code, PBE relaxation (20 atoms, 4×4×4 k-mesh, 6 steps): 32 s on 4 vCPUs (Intel Xeon)"}, {"method": "PBEsol", "program": "our DFT code", "values": {"formation energy": -2.902}, "vCPU_hours": 0.091, "longest_run": "Our DFT code, PBEsol relaxation (20 atoms, 4×4×4 k-mesh, 6 steps): 31 s on 4 vCPUs (Intel Xeon)"}, {"method": "revPBE", "program": "our DFT code", "values": {"formation energy": -2.655}, "vCPU_hours": 0.076, "longest_run": "Our DFT code, revPBE relaxation (20 atoms, 4×4×4 k-mesh, 7 steps): 21 s on 4 vCPUs (AMD EPYC)"}, {"method": "RPBE", "program": "our DFT code", "values": {"formation energy": -2.639}, "vCPU_hours": 0.079, "longest_run": "Our DFT code, RPBE relaxation (20 atoms, 4×4×4 k-mesh, 7 steps): 20 s on 4 vCPUs (AMD EPYC)"}], "GGAs with dispersion forces": [{"method": "BEEF-vdW", "program": "VASP 6.6.1", "values": {"formation energy": -2.841}}, {"method": "optB86b-vdW", "program": "VASP 6.6.1", "values": {"formation energy": -3.011}}, {"method": "PBE+D3", "program": "our DFT code", "values": {"formation energy": -2.872}, "vCPU_hours": 0.076, "longest_run": "Our DFT code, PBE+D3 relaxation (20 atoms, 4×4×4 k-mesh, 6 steps): 17 s on 4 vCPUs (AMD EPYC)"}, {"method": "rev-vdW-DF2", "program": "VASP 6.6.1", "values": {"formation energy": -3.004}}, {"method": "revPBE+D3", "program": "our DFT code", "values": {"formation energy": -2.775}, "vCPU_hours": 0.081, "longest_run": "Our DFT code, revPBE+D3 relaxation (20 atoms, 4×4×4 k-mesh, 6 steps): 18 s on 4 vCPUs (AMD EPYC)"}, {"method": "rVV10", "program": "VASP 6.6.1", "values": {"formation energy": -3.009}}, {"method": "vdW-DF-cx", "program": "VASP 6.6.1", "values": {"formation energy": -2.954}}, {"method": "vdW-DF2", "program": "VASP 6.6.1", "values": {"formation energy": -3.139}}, {"method": "vdW-DF3-opt2", "program": "VASP 6.6.1", "values": {"formation energy": -3.038}}], "meta-GGAs": [{"method": "LAK", "program": "VASP 6.6.1", "values": {"formation energy": -3.061}, "notes_on_the_results": {"notes": ["Its formation energy is from hcp Y (space group P6_3/mmc, ferromagnetic in LAK, unlike the real metal), fcc Al (space group Fm-3m), α-rhombohedral B (space group R-3m) and O₂ molecules."]}}, {"method": "MS2", "program": "VASP 6.6.1", "values": {"formation energy": -2.925}, "notes_on_the_results": {"notes": ["Its formation energy is from hcp Y (space group P6_3/mmc, ferromagnetic in MS2, unlike the real metal), fcc Al (space group Fm-3m), α-rhombohedral B (space group R-3m) and O₂ molecules."]}}, {"method": "revTPSS", "program": "VASP 6.6.1", "notes": ["In our tests this functional took one or more elements, which it isn't run on, to energies that seem too low by over 0.1 eV per atom. A compound could do the same."], "values": {"formation energy": -2.862}}, {"method": "r²SCAN", "program": "our DFT code", "values": {"formation energy": -3.082, "cohesive energy": 6.77}, "vCPU_hours": 0.11, "longest_run": "Our DFT code, r²SCAN relaxation (20 atoms, 4×4×4 k-mesh, 5 steps): 19 s on 4 vCPUs (AMD EPYC)", "notes_on_the_results": {"notes": ["Its formation energy is from hcp Y (space group P6_3/mmc, ferromagnetic in r²SCAN, unlike the real metal; the moments lower it by about 40 meV per atom), fcc Al (space group Fm-3m), α-rhombohedral B (space group R-3m) and O₂ molecules."]}}, {"method": "r²SCAN", "program": "VASP 6.6.1", "values": {"formation energy": -3.086, "cohesive energy": 6.75}, "notes_on_the_results": {"notes": ["Its formation energy is from hcp Y (space group P6_3/mmc, ferromagnetic in r²SCAN, unlike the real metal; the moments lower it by about 40 meV per atom), fcc Al (space group Fm-3m), α-rhombohedral B (space group R-3m) and O₂ molecules."]}}, {"method": "r²SCAN+D3", "program": "our DFT code", "values": {"formation energy": -3.111}, "vCPU_hours": 0.13, "longest_run": "Our DFT code, r²SCAN+D3 relaxation (20 atoms, 4×4×4 k-mesh, 5 steps): 35 s on 4 vCPUs (Intel Xeon)", "notes_on_the_results": {"notes": ["Its formation energy is from hcp Y (space group P6_3/mmc, ferromagnetic in r²SCAN+D3, unlike the real metal; the moments lower it by about 40 meV per atom), fcc Al (space group Fm-3m), α-rhombohedral B (space group R-3m) and O₂ molecules."]}}, {"method": "r²SCAN+D4", "program": "our DFT code", "values": {"formation energy": -3.12}, "vCPU_hours": 0.11, "longest_run": "Our DFT code, r²SCAN+D4 relaxation (20 atoms, 4×4×4 k-mesh, 5 steps): 22 s on 4 vCPUs (AMD EPYC)", "notes_on_the_results": {"notes": ["Its formation energy is from hcp Y (space group P6_3/mmc, ferromagnetic in r²SCAN+D4, unlike the real metal; the moments lower it by about 40 meV per atom), fcc Al (space group Fm-3m), α-rhombohedral B (space group R-3m) and O₂ molecules."]}}, {"method": "r²SCAN+rVV10", "program": "our DFT code", "values": {"formation energy": -3.134, "cohesive energy": 6.88}, "vCPU_hours": 0.23, "longest_run": "Our DFT code, r²SCAN+rVV10 relaxation (20 atoms, 4×4×4 k-mesh, 5 steps): 26 s on 16 vCPUs (AMD EPYC)", "notes_on_the_results": {"notes": ["Its formation energy is from hcp Y (space group P6_3/mmc, ferromagnetic in r²SCAN+rVV10, unlike the real metal; the moments lower it by about 40 meV per atom), fcc Al (space group Fm-3m), α-rhombohedral B (space group R-3m) and O₂ molecules."]}}, {"method": "SCAN", "program": "VASP 6.6.1", "values": {"formation energy": -3.124}, "notes_on_the_results": {"notes": ["Its formation energy is from hcp Y (space group P6_3/mmc, ferromagnetic in SCAN, unlike the real metal), fcc Al (space group Fm-3m), α-rhombohedral B (space group R-3m) and O₂ molecules."]}}], "hybrid functionals": [{"method": "B3LYP", "program": "our DFT code", "values": {"formation energy": -3.134}, "vCPU_hours": 0.4, "longest_run": "Our DFT code, B3LYP relaxation (20 atoms, 3×3×3 k-mesh, 6 steps): 41 s on 16 vCPUs (Intel Xeon)", "notes_on_the_results": {"notes": ["Its formation energy is from hcp Y (space group P6_3/mmc, antiferromagnetic in the lowest state that our search found in B3LYP, unlike the real metal), fcc Al (space group Fm-3m), α-rhombohedral B (space group R-3m) and O₂ molecules."]}}, {"method": "HSE06", "program": "our DFT code", "values": {"formation energy": -2.956}, "vCPU_hours": 0.59, "longest_run": "Our DFT code, HSE06 single point with band energies (20 atoms, 28 k-points, bands at 4 k-points): 58 s on 16 vCPUs (AMD EPYC)", "notes_on_the_results": {"notes": ["Its formation energy is from hcp Y (space group P6_3/mmc, ferromagnetic in the lowest state that our search found in HSE06, unlike the real metal; the moments lower it by about 50 meV per atom), fcc Al (space group Fm-3m), α-rhombohedral B (space group R-3m) and O₂ molecules."]}}, {"method": "HSE06+D3", "program": "our DFT code", "values": {"formation energy": -3.008}, "vCPU_hours": 0.89, "longest_run": "Our DFT code, HSE06+D3 relaxation (20 atoms, 3×3×3 k-mesh, 5 steps): 97 s on 16 vCPUs (Intel Xeon)", "notes_on_the_results": {"notes": ["Its formation energy is from hcp Y (space group P6_3/mmc, antiferromagnetic in the lowest state that our search found in HSE06+D3, unlike the real metal), fcc Al (space group Fm-3m), α-rhombohedral B (space group R-3m) and O₂ molecules."]}}, {"method": "HSEsol", "program": "our DFT code", "values": {"formation energy": -3.046}, "vCPU_hours": 0.55, "longest_run": "Our DFT code, HSEsol relaxation (20 atoms, 3×3×3 k-mesh, 6 steps): 67 s on 16 vCPUs (AMD EPYC)", "notes_on_the_results": {"notes": ["Its formation energy is from hcp Y (space group P6_3/mmc, ferromagnetic in the lowest state that our search found in HSEsol, unlike the real metal), fcc Al (space group Fm-3m), α-rhombohedral B (space group R-3m) and O₂ molecules."]}}, {"method": "PBE0", "program": "our DFT code", "values": {"formation energy": -2.966}, "vCPU_hours": 0.41, "longest_run": "Our DFT code, PBE0 relaxation (20 atoms, 3×3×3 k-mesh, 5 steps): 37 s on 16 vCPUs (Intel Xeon)", "notes_on_the_results": {"notes": ["Its formation energy is from hcp Y (space group P6_3/mmc, ferromagnetic in the lowest state that our search found in PBE0, unlike the real metal), fcc Al (space group Fm-3m), α-rhombohedral B (space group R-3m) and O₂ molecules."]}}, {"method": "r²SCAN0", "program": "our DFT code", "values": {"formation energy": -3.149}, "vCPU_hours": 0.49, "longest_run": "Our DFT code, r²SCAN0 relaxation (20 atoms, 3×3×3 k-mesh, 6 steps): 61 s on 16 vCPUs (Intel Xeon)", "notes_on_the_results": {"notes": ["Its formation energy is from hcp Y (space group P6_3/mmc, antiferromagnetic in the lowest state that our search found in r²SCAN0, unlike the real metal), fcc Al (space group Fm-3m), α-rhombohedral B (space group R-3m) and O₂ molecules."]}}, {"method": "r²SCANh", "program": "our DFT code", "values": {"formation energy": -3.11}, "vCPU_hours": 0.33, "longest_run": "Our DFT code, r²SCAN single point with band energies (20 atoms, 4×4×4 k-mesh, bands at 64 k-points): 22 s on 16 vCPUs (Intel Xeon)", "notes_on_the_results": {"notes": ["Its formation energy is from hcp Y (space group P6_3/mmc, ferromagnetic in the lowest state that our search found in r²SCANh, unlike the real metal; the moments lower it by about 75 meV per atom), fcc Al (space group Fm-3m), α-rhombohedral B (space group R-3m) and O₂ molecules."]}}]}, "without_a_value": [{"methods": ["AM05 in VASP"], "why": "Our set-up doesn't run it."}, {"methods": ["optB88-vdW in VASP"], "why": "Our set-up doesn't run it."}, {"methods": ["OFR2 in VASP"], "why": "Our set-up doesn't run it."}]}